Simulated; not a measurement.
{"formula": "SrIr2Zn9", "space_group": "I4_1/amd", "property": "Bader charges", "method": {"name": "r²SCAN, with Bader's analysis of the density", "program": "our DFT code", "known_error": "In our tests on over 100 crystals, our DFT code's and VASP's mean charges of an element differed by 0.01 e in the median, and by about 0.3 e at most, in perchlorates, where our DFT code's match a calculation with all the electrons."}, "notes": ["Sites are numbered by element in the order of the structure's list, and are given only where an element's atoms differ by 0.05 e or more.", "A Bader charge is not an oxidation state: in a salt it's usually smaller, and in an alloy it also counts how the atoms share the space.", "Our own script averages the atoms' charges, and gives any maximum of the density on a bond between two like atoms of a non-metal or metalloid to those atoms.", "Electrons between the atoms, as in an electride, count as an atom's unless the density has a maximum there.", "The values leave out spin–orbit coupling."], "structure": {"origin_choice": 2, "cell": {"a": 10.55, "c": 6.94}, "sites": [["Sr", "4a", 0, 0.75, 0.125], ["Ir", "8d", 0, 0, 0.5], ["Zn", "4b", 0, 0.25, 0.375], ["Zn", "32i", 0.123, 0.0416, 0.1869]], "relaxed_in": "r²SCAN", "starting_structure": "a calculated one from the Alexandria database"}, "values": {"mean_charges_e": {"Sr": 1.39, "Ir": -1.25, "Zn": 0.12}, "charges_of_unlike_sites_e": {"Zn1": 0.38, "Zn2": 0.09}, "mean_basin_volumes_Å3": {"Sr": 18.4, "Ir": 22.1, "Zn": 14.5}}, "ground_state": {"method": "r²SCAN", "program": "our DFT code", "energy_above_hull_meV_per_atom": 0, "magnetic_order": "none"}, "run_times": {"this_property": ["Our DFT code, r²SCAN single point with Bader charges (24 atoms, 256 k-points): 63 s on 16 vCPUs (Intel Xeon)."]}}